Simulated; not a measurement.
{"formula": "CaRu2C2", "space_group": "Fddd", "property": "orbital make-up of the electronic states", "method": {"name": "r²SCAN, with Löwdin's projections of the states", "program": "our DFT code", "known_error": "In our tests on 61 crystals, our DFT code and VASP agreed within 0.05 eV on a centre and 1 point on a share nine times in ten, but another choice of orbitals often changes a share by 10 to 60% of itself, and typically moves a centre by 0.1 eV, or by 0.3 for an early metal's d and 0.7 for a metal's p."}, "notes": ["Our DFT code projects the states on free atoms' orbitals, made orthogonal by Löwdin's method, and our own script averages over energy, so counts and shares are approximate.", "A shell's centre is the mean energy of the middle 80% of its filled states, over all its element's atoms, and its marks are the means around their 10% and 90% points. Its count includes its share of the bonds, so a formally empty shell has one too.", "Energies are from the Fermi level, and states are counted down to −12 eV, or −17 for C 2p. A shell may have gaps between its marks, so its centre is a mean and needn't be a level. Weight in a distant band can pull a mark far out, and the centre too.", "Densities of states are of both spins, and are converged to about 5%, except beside narrow peaks and in dips. Those at the Fermi level are averaged over about 0.1 eV, so beside a steep edge they take in its tail.", "The rest of the states lies in shells that aren't named, such as most elements' outer s, or in no orbital, as between the atoms. Most metals' empty p shells aren't projected on, so their neighbours' counts and shares take in part of that weight.", "The empty d shell of Ca is projected on for the shares, and not for the counts.", "The d shell of Ca is wide enough to take in part of the neighbours' states, so its weight at the Fermi level can be too high."], "structure": {"origin_choice": 2, "cell": {"a": 6.154, "b": 8.919, "c": 9.797}, "sites": [["Ca", "8a", 0.125, 0.125, 0.125], ["Ru", "16g", 0.125, 0.125, 0.4895], ["C", "16f", 0.125, 0.4434, 0.125]], "relaxed_in": "r²SCAN", "starting_structure": "a calculated one, made by putting other elements into a structure from the Materials Project or the Crystallography Open Database and relaxing it with the learned potential PET-OMat"}, "values": {"filled_shells": {"Ru 4d": {"electrons_per_atom": 6.9, "centre_eV": -3.52, "lower_mark_eV": -6.4, "upper_mark_eV": -1.2}, "C 2p": {"electrons_per_atom": 3.2, "centre_eV": -5.11, "lower_mark_eV": -6.7, "upper_mark_eV": -2.5}}, "states_at_the_fermi_level_per_eV_per_atom": 0.16, "mean_states_per_eV_per_atom_in_ranges_from_the_fermi_level": {"−1.5 to 0 eV": 0.38, "−0.3 to 0 eV": 0.19, "0 to 0.3 eV": 0.2, "0 to 1.5 eV": 0.36}, "shares_at_the_fermi_level_percent": {"Ru 4d": 57, "C 2p": 21, "Ca 3d": 13, "the rest": 9}, "states_at_the_fermi_level_per_eV_per_atom_of_its_element": {"Ca 3d": 0.11, "Ru 4d": 0.23, "C 2p": 0.083}}, "ground_state": {"method": "r²SCAN", "program": "our DFT code", "energy_above_hull_meV_per_atom": 6, "magnetic_order": "none"}, "notes_on_the_results": {"notes": ["Within 1.5 eV of the Fermi level the density of states, per eV and atom and averaged over about 0.1 eV, is highest (0.91) at the lower end of that range. Within 1.5 eV of the Fermi level it is lowest (0.16) at +0.05 eV."]}, "run_times": {"this_property": ["Our DFT code, r²SCAN single point with density of states, 2 runs (10 atoms, 8×8×8 k-mesh, 15×15×15 k-mesh for the density of states): 24 to 25 s each on 16 vCPUs (AMD EPYC).", "Of these, the runs added for the analysis of the shells (methods run: r²SCAN) used 6.4 vCPU-minutes.", "Of these, the runs added for the analysis of the Fermi level (methods run: r²SCAN) used 6.7 vCPU-minutes.", "A calculation may also rest on runs that weren't added for it."]}}